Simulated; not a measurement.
{"formula": "Ba2TbNbO6", "space_group": "I4/m", "property": "relaxed structure and ground state", "method": {"name": "HSEsol", "program": "our DFT code", "in_general": "The crystal is relaxed with density functional theory in our DFT code, a plane-wave PAW code, using HSEsol, a hybrid of PBEsol with a quarter of exact exchange at short range, with spin. DFT starts from a learned potential's guess (PET-MAD or PET-OMat) where that lies near the starting structure, and from the starting structure too where the guess goes far. A few collinear magnetic orders are tried wherever a moment survives, and the relaxation keeps the starting symmetry unless such an order lowers it. All this is at 0 K, for perfectly ordered crystals, without zero-point energy, spin–orbit coupling, a Hubbard U or long-range dispersion forces. Here r²SCAN relaxes each crystal first and searches its magnetic orders. HSEsol then relaxes it again on a coarser k-mesh, and its energy is corrected to the usual mesh by the change that r²SCAN shows between the two. In HSE06, where we tested it, that leaves an error of about 2 meV per atom in an insulator, and up to 20 in a metal. Where both functionals give a crystal no moments and a gap of over 0.15 eV, and r²SCAN shows that the coarser mesh displaces its structure, that is corrected in the same way.", "caveats": ["Holding 4f in the core can leave false steps in formation energy against La and Lu, which keep it in the valence. We haven't measured them in HSEsol. A frozen 4f shell overstates the lanthanides' contraction. In our r²SCAN tests against measured cells, insulators' volumes were typically 2% too large with Pr or Nd and 1 to 2% too small with Dy to Tm, against 0.5% too large with Y, La or Lu.", "HSEsol keeps HSE06's screening length, which HSE06's authors chose partly by its agreement with 13 solids' measured band gaps, and this crystal may have been among them.", "Our PAW files hold the 4f electrons of Tb in the core, as those of a trivalent ion, so its 4f moments and levels are left out unless a method treats that shell by name."]}, "notes": ["Tb is calculated as trivalent, with its 4f electrons held in the core, so their moment and levels are left out. Its PAW file is pslibrary's, regenerated by Quantum ESPRESSO 7.5's atomic code with an added f projector that was set by agreement with VASP.", "Holding 4f in the core can leave false steps in formation energy against La and Lu, which keep it in the valence. We haven't measured them in HSEsol. A frozen 4f shell overstates the lanthanides' contraction. In our r²SCAN tests against measured cells, insulators' volumes were typically 2% too large with Pr or Nd and 1 to 2% too small with Dy to Tm, against 0.5% too large with Y, La or Lu."], "structure": {"cell": {"a": 5.909, "c": 8.435}, "sites": [["Ba", "4d", 0, 0.5, 0.25], ["Tb", "2a", 0, 0, 0], ["Nb", "2b", 0, 0, 0.5], ["O", "4e", 0, 0, 0.2653], ["O", "8h", 0.2319, 0.2997, 0]], "relaxed_in": "HSEsol", "starting_structure": "a measured one from the Crystallography Open Database", "before_relaxation": {"space_group": "I4/m", "cell": {"a": 5.984, "c": 8.482}, "sites": [["Ba", "4d", 0, 0.5, 0.25], ["Tb", "2a", 0, 0, 0], ["Nb", "2b", 0, 0, 0.5], ["O", "4e", 0, 0, 0.271], ["O", "8h", 0.242, 0.292, 0]]}}, "values": {"volume_Å3_per_atom": 14.73, "density_g_per_cm3": 7.02, "formation_energy_eV_per_atom": -3.292, "band_gap_eV": 4.65, "least_direct_gap_eV": 4.67, "magnetic_order_without_4f_moments": "none"}, "measured": ["Measured at an unlisted temperature: a = 5.984 Å and c = 8.482 Å (Fu and IJdo, Journal of Solid State Chemistry 179, 1022, 2006; COD 1528501). The relaxed volume is 3.0% smaller. In the measured cell, the relaxed fractional coordinates put every atom within 0.08 Å of its measured place."], "notes_on_the_results": {"notes": ["Relaxed Ba₂TbNbO₆: space group I4/m, 10 atoms in the primitive cell, 14.73 Å³ per atom, 7.02 g/cm³", "Neighbours: Ba has 12 O (4 at 2.78, 4 at 2.96 and 4 at 3.18 Å) [BaO₁₂ cuboctahedron]. Tb has 6 O at 2.24 Å [TbO₆ octahedron]. Nb has 6 O at 1.98 Å [NbO₆ octahedron]. O1 has 1 Nb at 1.98 Å, 1 Tb at 2.24 Å and 4 Ba at 2.96 Å. O2 has 1 Nb at 1.98 Å, 1 Tb at 2.24 Å and 4 Ba (2 at 2.78 and 2 at 3.18 Å). The shortest Ba–Tb distance is 3.63 Å and Ba–Nb 3.63 Å.", "Formation energy: −3.292 eV per atom, from bcc Ba (space group Im-3m), hcp Tb (space group P6_3/mmc, with weak ferromagnetic 5d moments in HSEsol), bcc Nb (space group Im-3m) and O₂ molecules.", "Magnetism: no moments. Tb's 4f moment is left out, since its 4f electrons are held in the core.", "r²SCAN had relaxed the crystal to 15.20 Å³ per atom.", "Band gap (HSEsol): 4.65 eV, indirect, from a point near k = (0.1, 0, 0.95) to the zone-boundary point k = (0.5, 0.5, 0). The least direct gap is 4.67 eV, at the zone-boundary point k = (0.5, 0.5, 0). On this structure r²SCAN's gap is 3.71 eV, and its least direct gap is 3.74 eV. Here k is in the reciprocal axes of the conventional cell."]}, "run_times": {"this_calculation": ["Our DFT code, r²SCAN single point, 4 runs (10 atoms): from 3 s (3×3×3 k-mesh) to 12 s (4×4×4 k-mesh, spin-polarised) on 4 vCPUs (AMD EPYC), summing to 32 s.", "Our DFT code, r²SCAN relaxation (10 atoms, 4×4×4 k-mesh, 6 steps): 19 s on 4 vCPUs (AMD EPYC).", "Our DFT code, HSEsol relaxation (10 atoms, 3×3×3 k-mesh, 5 steps): 36 s on 16 vCPUs (AMD EPYC).", "Our DFT code, r²SCAN single point with band energies, 2 runs (10 atoms, 4×4×4 k-mesh): 6 s (bands at 30 k-points) and 10 s (bands at 77 k-points) on 4 vCPUs (AMD EPYC).", "Our DFT code, HSEsol single point with band energies (10 atoms, 4×4×4 k-mesh, bands at 3 k-points): 33 s on 16 vCPUs (AMD EPYC).", "Together these used 23 vCPU-minutes."]}}